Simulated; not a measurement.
{"formula": "Na2LaIrO6", "space_group": "P2_1/c", "property": "magnetic ground state among collinear orders", "method": {"name": "r²SCAN", "program": "The DFT code, and the DFT code for spin–orbit coupling, in r²SCAN's locally collinear form", "known_error": "On oxides and halides that come out as metals without a U in our tests, it told rightly whether a magnet has a net moment or is an antiferromagnet in 25 of 44, and gave moments to 32 of 38 that have no magnetic order. Its competing phases and elements may have used any of our builds. Put on one zero, their energies agreed within 0.13 meV per atom in nine of ten, but about one magnetic run in fifty ended in another state."}, "notes": ["The moments are spins alone, and a site's is that within a sphere whose radius is about 0.4 of its atom's shortest bond. That holds only a third to three quarters of a 4d or 5d ion's spin.", "A label such as O1 counts that element's sites, in the structure's order.", "The values with spin–orbit coupling rest on a further run, with no atom moved and the spins started along c. All the others leave it out.", "The ground state's two gaps alone don't show whether spin–orbit coupling has inverted the bands.", "Without a U, r²SCAN can turn an insulating oxide or halide with moments into a metal.", "The magnetic orders were compared without spin–orbit coupling, which is strong on Ir, and can change which is lowest.", "r²SCAN can give a metal moments that are too large, or that the real one lacks, and can choose the wrong order."], "caution": "Some of these results are doubtful; see the notes after them.", "values": {"magnetic_order": "antiferromagnetic", "kind_of_order_is_decided_in_this_method": true, "net_moment_μB_per_formula_unit": 0.0, "site_moments_μB": {"Ir": [0.72, -0.72], "O1": [0.11, -0.11], "O2": [0.13, -0.13], "O3": [0.06, -0.06]}, "with_spin_orbit": {"sizes_of_spin_moments_μB": {"Ir": 0.64}}, "without_it_on_the_same_k_points": {"sizes_of_spin_moments_μB": {"Ir": 0.73}}, "list_of_orders": [{"order": "the ground state's order (spins opposed in all of the Ir–Ir pairs at 5.66 Å, none at 5.72 Å and none at 5.87 Å)", "energy_meV_per_magnetic_atom": -34}, {"order": "spins opposed in all of the Ir–Ir pairs at 5.66 Å, all at 5.72 Å and none at 5.87 Å", "energy_meV_per_magnetic_atom": -21}, {"order": "spins opposed in all of the Ir–Ir pairs at 5.66 Å, half at 5.72 Å and none at 5.87 Å", "energy_meV_per_magnetic_atom": -16.4}, {"order": "spins opposed in all of the Ir–Ir pairs at 5.66 Å, half at 5.72 Å and all at 5.87 Å", "energy_meV_per_magnetic_atom": -15.7}, {"order": "parallel spins", "energy_meV_per_magnetic_atom": 0}]}, "structure": {"cell": {"a": 5.657, "b": 5.869, "c": 9.82, "beta": 124.37}, "sites": [["Na", "4e", 0.2633, 0.0484, 0.7456], ["La", "2a", 0, 0, 0], ["Ir", "2d", 0.5, 0, 0.5], ["O", "4e", 0.1717, 0.0478, 0.2837], ["O", "4e", 0.2836, 0.678, 0.0535], ["O", "4e", 0.406, 0.2355, 0.0708]], "relaxed_in": "r²SCAN", "starting_structure": "a calculated one from the Alexandria database"}, "ground_state": {"method": "r²SCAN", "program": "The DFT code, and the DFT code for spin–orbit coupling, in r²SCAN's locally collinear form", "energy_above_hull_meV_per_atom": 85}, "notes_on_the_results": {"notes": ["By their coarse meshes of k-points, the list's energies can be several meV off.", "Spins are opposed in all of the Ir–Ir pairs at 5.66 Å and in none at 5.72 Å. The spins form alternating (100) layers, 4.7 Å apart.", "This is the lowest state found from nine collinear starts. The list's distances and energies, per Ir, are from rougher runs with fewer k-points, on the structure relaxed from parallel spins. With the two compared states relaxed and with the full k-points, this state lies 35 meV per Ir below parallel spins. The list leaves out further states, from −13.8 up.", "The run with the coupling has a gap of 0.07 eV, and the ground state has none without it, where one under 0.05 eV counts as none. With the coupling, single spins ended up to 78° from their starting order and axis, so its changes include that.", "With spin–orbit coupling, Ir's spin density can point many ways within each atom, and r²SCAN has no unique form for that. The run with it takes the locally collinear form, which follows the spin's direction at each point. The gap and Ir's spin can depend strongly on that choice, and on the code. The projected form, which is the DFT code's default and takes only the spin along one axis, tends to give narrower gaps, and the multicollinear form wider ones. None is known to be the most accurate.", "The integral of the spin density's size, whatever its direction, is 1.73 μB per formula unit with the coupling and 1.90 without it."]}}